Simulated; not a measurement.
{"formula": "NiPdTe", "space_group": "Pnma", "property": "electric field gradients and quadrupole couplings", "method": {"name": "r²SCAN", "program": "our DFT code", "known_error": "In our tests on 74 crystals, 83 quadrupole couplings of various elements lay typically 10% from the measured ones, and within 25% four times in five, though small ones can be far off."}, "notes": ["The gradients are for atoms at rest. Vzz is the tensor's principal value of largest size. A coupling is the size of eQVzz/h, for the isotope's tabulated quadrupole moment Q (Stone, IAEA, INDC(NDS)-0833, 2021).", "Spin–orbit coupling is left out, which can move the gradients at and beside Te. In our tests it moved some heavy elements' by next to nothing, and Bi's in Bi₂Se₃ by over half.", "The gradient at Pd is what is left of large parts that cancel. In our repeats of gradients over 0.3 × 10²¹ V/m² that passed our other checks, our DFT code's and VASP's sizes differed by over a quarter at 3 of 36 sites of Pd and 12 of 55 of Pt.", "The gradient at Ni is less sure than the known error says. In our repeats of gradients over 0.3 × 10²¹ V/m² that passed our other checks, our DFT code's and VASP's sizes differed by over a quarter at 17 of 48 sites of Ni and 12 of 44 of Ir, against 4% of all others."], "caution": "Some of these results are doubtful; see the notes after them.", "structure": {"cell": {"a": 8.371, "b": 3.802, "c": 6.269}, "sites": [["Ni", "4c", 0.1058, 0.25, 0.011], ["Pd", "4c", 0.4145, 0.25, 0.8464], ["Te", "4c", 0.3441, 0.25, 0.2619]], "relaxed_in": "r²SCAN", "starting_structure": "a calculated one from the Materials Project"}, "values": {"sites": {"Ni": {"Vzz_1e21_V_per_m2": -2.43, "asymmetry": 0.56, "Vzz_axis": "towards a neighbouring Te", "isotope": "61Ni", "quadrupole_coupling_size_MHz": 9.53, "highest_NQR_line_MHz": 5.0}, "Pd": {"Vzz_1e21_V_per_m2": -2.1, "asymmetry": 0.44, "isotope": "105Pd", "quadrupole_coupling_size_MHz": 33.6, "highest_NQR_line_MHz": 9.72}, "Te": {"Vzz_1e21_V_per_m2": -4.84, "asymmetry": 0.85}}}, "ground_state": {"method": "r²SCAN", "program": "our DFT code", "energy_above_hull_meV_per_atom": 28, "magnetic_order": "none"}, "notes_on_the_results": {"notes": ["By Löwdin's projections, Ni's d orbitals hold 8.99 electrons, and dxy + dx²−y² − (dxz + dyz)/2 − dz² is −0.06, with z along the axis of Vzz. These counts move charge from anions to cations, so they compare only between sites with like neighbours, and to about 0.03 electron. A positive imbalance makes Vzz more positive, but uneven p orbitals, which aren't counted, often outweigh it.", "At Pd and Te, a coarser mesh of k-points may change the gradient by up to a quarter, or by 0.04 × 10²¹ V/m² where it is small.", "Where the asymmetry is near 1, Vzz's sign and axis say little."]}, "run_times": {"this_property": ["Our DFT code, r²SCAN single point with electric field gradients (12 atoms, 936 k-points): 18 s on 16 vCPUs (AMD EPYC).", "Our DFT code, r²SCAN single point with electric field gradients (12 atoms, 440 k-points): 36 s on 4 vCPUs (AMD EPYC).", "Our DFT code, r²SCAN single point (12 atoms, 440 k-points): 57 s on 4 vCPUs (AMD EPYC).", "Together these used 11 vCPU-minutes."]}}